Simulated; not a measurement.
{"formula": "CaWO4", "space_group": "I4_1/a", "property": "relaxed structure and ground state", "method": {"name": "r²SCAN0", "program": "dft", "in_general": "The crystal is relaxed with density functional theory in a plane-wave PAW code, using r²SCAN0, a hybrid of r²SCAN with a quarter of exact exchange, with spin. DFT starts from a learned potential's guess (PET-MAD or PET-OMat) where that lies near the starting structure, and from the starting structure too where the guess goes far. A few collinear magnetic orders are tried wherever a moment survives, and the relaxation keeps the starting symmetry unless such an order lowers it. All this is at 0 K, for perfectly ordered crystals, without zero-point energy, spin–orbit coupling, a Hubbard U or long-range dispersion forces. Here r²SCAN relaxes each crystal first and searches its magnetic orders. r²SCAN0 then relaxes it again on a coarser k-mesh, and its energy is corrected to the usual mesh by the change that r²SCAN shows between the two. In HSE06, where we tested it, that leaves an error of about 2 meV per atom in an insulator, and up to 20 in a metal. Where both functionals give a crystal no moments and a gap of over 0.15 eV, and r²SCAN shows that the coarser mesh displaces its structure, that is corrected in the same way."}, "structure": {"origin_choice": 2, "cell": {"a": 5.222, "c": 11.285}, "sites": [["Ca", "4a", 0, 0.25, 0.125], ["W", "4b", 0, 0.25, 0.625], ["O", "16f", 0.1533, 0.01, 0.7107]], "relaxed_in": "r²SCAN0", "starting_structure": "a measured one from the Crystallography Open Database", "before_relaxation": {"space_group": "I4_1/a", "origin_choice": 2, "cell": {"a": 5.243, "c": 11.374}, "sites": [["Ca", "4a", 0, 0.25, 0.125], ["W", "4b", 0, 0.25, 0.625], ["O", "16f", 0.1488, 0.0038, 0.7159]]}}, "values": {"volume_Å3_per_atom": 12.82, "density_g_per_cm3": 6.21, "formation_energy_eV_per_atom": -2.823, "band_gap_eV": 6.95, "least_direct_gap_eV": 6.95, "magnetic_order": "none"}, "measured": ["Measured at an unlisted temperature: a = 5.243 Å and c = 11.374 Å (Hazen et al., Journal of Physics and Chemistry of Solids, 1985; COD 9009627). The relaxed volume is 1.6% smaller. In the measured cell, the relaxed fractional coordinates put every atom within 0.08 Å of its measured place."], "notes_on_the_results": {"notes": ["Relaxed CaWO₄: space group I4_1/a, 12 atoms in the primitive cell, 12.82 Å³ per atom, 6.21 g/cm³", "Neighbours: Ca has 8 O (4 at 2.43 and 4 at 2.46 Å) [CaO₈ triangular dodecahedron]. W has 4 O at 1.77 Å [WO₄ tetrahedron, angles 107 to 114°]. O has 1 W at 1.77 Å and 2 Ca at 2.43 and 2.46 Å. The shortest Ca–W distance is 3.69 Å, Ca–Ca 3.84 Å and W–W 3.84 Å.", "Formation energy: −2.823 eV per atom, from fcc Ca (space group Fm-3m), bcc W (space group Im-3m) and O₂ molecules.", "Magnetism: no moments.", "r²SCAN had relaxed the crystal to 12.98 Å³ per atom.", "Band gap (r²SCAN0): 6.95 eV, direct, at Γ. On this structure r²SCAN's gap is 4.75 eV, and direct."]}, "run_times": {"this_calculation": ["r²SCAN single point, 4 runs (12 atoms): from 3 s to 16 s (both of those: 245 k-points) on 4 vCPUs, summing to 33 s.", "r²SCAN relaxation (12 atoms, 75 k-points, 4 steps): 8 s on 4 vCPUs (AMD EPYC 9R45).", "r²SCAN0 relaxation (12 atoms, 3×3×3 k-mesh, 5 steps): 43 s on 16 vCPUs (Intel Xeon).", "r²SCAN single point with band energies, 2 runs (12 atoms, 75 k-points): 10 s (bands at 80 k-points) and 10 s (bands at 3 k-points) on 4 vCPUs (Intel Xeon).", "r²SCAN0 single point with band energies (12 atoms, 32 k-points, bands at 1 k-point): 39 s on 16 vCPUs (Intel Xeon).", "Together these used 26 vCPU-minutes."]}}